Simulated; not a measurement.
{"formula": "CaTe", "space_group": "Pm-3m", "property": "point defect", "of": {"defect": "Ca vacancy"}, "method": {"name": "r²SCAN+rVV10 supercell at one k-point, searched from several starting structures in PBEsol, corrected for its size, and set against HSE06's band edges", "program": "VASP 6.6.1, with our DFT code for the band edges and the permittivity, and pydefect 0.10.1 for the correction", "known_error": "This sort of defect wasn't checked systematically, but donors' levels deeper than 0.1 eV were 0.4 eV from measured ones on average, and anion vacancies' 0.6 eV; formation energies were 0.5 eV off for Schottky and Frenkel pairs, nearly all in halides, and a like calculation of neutral oxygen vacancies was 0.8 eV off."}, "notes": ["Charges from +2 to −2 were calculated, in a supercell of 54 atoms whose images lie 11.7 Å apart. There, at one mean-value k-point, away from Γ, VASP relaxed six defect structures with PBEsol, and then, with r²SCAN+rVV10, the best at each charge that the defect held. A relaxation stops, often at its first step in the second functional, once it is predicted to gain under 4 meV more in the first or 8 meV in the second, and that gain is counted. One that runs out of steps may have up to 50 meV left. The size correction (after Kumagai and Oba) uses a static permittivity of 38, from our DFT code's perturbation theory with r²SCAN. That functional gives this crystal a direct gap of only 0.22 eV, so the permittivity is a rough one, from a coarse k-mesh that avoids the points of high symmetry.", "The remaining notes are on the crystal's structure and ground state.", "A real form can lie above another if it is made at high pressure or temperature. DFT can also misrank two forms, as r²SCAN puts rutile above anatase, and hcp Co above bcc.", "The ground state's two gaps alone don't show whether spin–orbit coupling has inverted the bands."], "caution": "Some of these results are doubtful; see the notes after them.", "values": {"stable_charges": null, "transition_levels": null, "formation_energy_with_fermi_level_at_valence_band_top_eV": null, "formation_energy_with_fermi_level_in_mid_gap_eV": null}, "structure": {"cell": {"a": 3.897}, "sites": [["Ca", "1a", 0, 0, 0], ["Te", "1b", 0.5, 0.5, 0.5]], "relaxed_in": "r²SCAN+rVV10", "starting_structure": "a calculated one from the Materials Project"}, "ground_state": {"method": "r²SCAN+rVV10", "program": "our DFT code", "energy_above_hull_meV_per_atom": 348, "magnetic_order": "none"}, "notes_on_the_results": {"notes": ["The band edges are HSE06's, by our DFT code, 0.4 eV apart. Aligned by the mean electrostatic potential, HSE06's valence-band top lies 0.17 eV below r²SCAN+rVV10's, and its conduction-band bottom 0.02 eV above r²SCAN+rVV10's, whose gap is 0.18 eV with the supercell's settings. These values leave out spin–orbit coupling, which hardly changes the ground state's gap. Unless it is said below, a deep level stays put while those edges move, so its depth changes by that edge's shift.", "The defect's levels aren't settled, since at a charge of 0 and −2 the whole cell rearranged. Started from the same rearrangement, the perfect supercell falls by 5.23 eV in PBEsol, so at the search's rough settings the crystal itself isn't stable.", "These further numbers aren't settled. States at a charge of 0 and −2 aren't counted, since the whole cell rearranged. If they are counted, then by r²SCAN+rVV10's own states, at 0 and −2, the charge is −2 throughout the gap, and the uncounted state at a charge of 0 misses being stable by 2.12 eV. A rearranged cell's energy may include the 5.23 eV that the perfect supercell gains too. The formation energy in mid-gap is then −6.81 eV, under the conditions of growth that favour the defect most.", "The remaining notes are on the crystal's structure and ground state.", "The crystal lies 348 meV per atom above another structure of this formula, a measured one (COD 9008608) in space group Fm-3m.", "In r²SCAN+rVV10, a gap as narrow as this crystal's is often half the real one, or less."]}, "run_times": {"this_property": ["Our DFT code, r²SCAN single point, 2 runs (2 atoms): 2 s (128 k-points) and 4 s (686 k-points) on 4 vCPUs (Intel Xeon 6975P-C).", "Our DFT code, r²SCAN single point with band energies, 4 runs (2 atoms, 500 k-points): from 2 s (bands at 87 k-points) to 4 s (bands at 4 k-points) on 4 vCPUs, summing to 12 s.", "Our DFT code, HSE06 single point (2 atoms, 256 k-points): 6 s on 16 vCPUs (Intel Xeon).", "Our DFT code, HSE06 single point with band energies, 2 runs (2 atoms, 256 k-points, bands at 4 k-points): 12 to 18 s each on 16 vCPUs.", "Our DFT code, r²SCAN DFPT permittivity and Born charges with their ground state (2 atoms, 128 k-points): 12 s on 4 vCPUs (Intel Xeon 6975P-C).", "Our DFT code, r²SCAN DFPT Γ-point phonons with their ground state (2 atoms, 128 k-points): 15 s on 4 vCPUs (Intel Xeon Platinum 8488C).", "pydefect, finite-size charge corrections, 4 runs: 2 to 3 s each on 4 vCPUs, summing to 9 s.", "Its runs, timed or not, include those on the perfect crystal, and any on an element, but not those behind its hull of competing phases."]}}